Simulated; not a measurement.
{"material": "amorphous Y₀.₆Ti₀.₄O₁.₇ on SiGe", "family": "amorphous insulators on silicon, germanium and other cubic channels", "design": {"channel": "SiGe", "host": "Y", "guest": "Ti", "share": 0.4, "nitrogen": 0}, "what": "one periodic stack of amorphous Y₀.₆Ti₀.₄O₁.₇ and SiGe(001), with two interfaces", "formula": "Ti17Y26Ge44O89Si44", "method": "A stack is periodic, with two abrupt interfaces on SiGe(001), and has no native oxide, interlayer, hydrogen or fixed charge. The insulator has just enough extra anions to take the electrons of the faces' cut bonds. The channel is an unstrained, ordered cell of eight atoms, and not a random alloy. The insulator was melted and quenched between the faces by the learned potential PET-MAD, with every mass set to 25 u, under restraints that keep the channel whole, its back bonds free of anions, the anions apart and the film unpolarised. Then r²SCAN relaxed it for up to about eight steps at one k-point, with the channel's inner planes held, and lined up the two sides by the potentials at their atoms. The insulator's edges are medians over 6 cells of the glass alone, which PET-MAD quenched and r²SCAN relaxed. They are from PBE0 with 1/ε∞ of exact exchange, in one snapshot of PET-MAD's zero-point and 300 K vibrations. The channel's edges are HSE06's at r²SCAN's lattice, with the valence edge raised as spin–orbit coupling raises r²SCAN's. The code is our DFT code, but for the channel's lattice and spin–orbit shift and the glass's ε∞, which are VASP's.", "check_against_measurements": {"summary": "This method failed its check, against internal photoemission from one group on 12 channels and photoemission from seven groups on silicon. Between channels, a change in the insulator's conduction edge over the channel's valence edge was 0.68 eV off (root mean square), where 0.5 was allowed and predicting no change gives 0.70. A change of insulator was 0.69 eV off for electrons, against 0.64, and 0.87 for holes, against 0.92. Without silica, both were about twice as far off as predicting no change. Against internal photoemission, the conduction edges of insulators other than silica lay 0.5 eV too low on silicon, on average, and 0.5 eV too high on germanium. Barriers for holes were 0.7 eV too high on average, and Al₂O₃'s and HfO₂'s on silicon 0.9 to 2.3 eV too high. Nine of the alloy channels weren't compared, SiGe among them. The channel's gap, which the barrier for electrons subtracts, is unchecked, as are the density, the permittivity and the bonds.", "properties": {}}, "caveats": ["The potential feels no long-range field, and it sets where the ions near the interface end up, and so the interface's dipole. Melting eight pairs again in r²SCAN moved their mean barriers by up to 0.7 eV, and the standard errors leave that out.", "A stack has a gap if r²SCAN gives it over 0.3 eV at its one k-point. The others are averaged in, and the mean is unsound if they are the majority.", "By our own rule, a cell is partly crystallised if its cations' strongest Bragg peak is over half a perfect crystal's. Glassy ones have 0.15 to 0.4 of it, and some lie between.", "The hybrid's gaps of these glasses can miss those of real films by about 2 eV either way. Silica's is 9.9 eV against a measured 8.9 (Afanas'ev and Stesmans, 2000)."], "this_stack": {"electron_barrier_ev": 1.28, "hole_barrier_ev": 3.313, "r2scan_gap_at_one_k_point_ev": 1.056}, "mean_of_all_stacks": {"electron_barrier_ev": 1.374, "hole_barrier_ev": 3.218, "percent_with_a_gap": 100.0}, "partly_crystallised": false, "strongest_bragg_peak_of_the_cations": 0.187, "mean_atom_of_the_channel_faces": {"bonds_to_insulator_anions": 2.062, "bonds_to_insulator_cations": 0.0, "bonds_along_the_face": 0.0, "share_with_under_four_bonds": 0.0}, "largest_force_left_ev_angstrom": 0.084, "quench_ps": 13.8, "structure_from_learned_potential": {"lattice_angstrom": [[11.106, 0.0, 0.0], [0.0, 11.106, 0.0], [0.0, 0.0, 30.884]], "sites_fractional": [["Si", 0.0208, 0.0177, 0.4501], ["Ge", 0.2332, 0.2264, 0.4498], ["Si", 0.9787, 0.4616, 0.4574], ["Ge", 0.2399, 0.7696, 0.443], ["Si", 0.456, 0.9756, 0.4549], ["Ge", 0.7607, 0.2697, 0.4423], ["Si", 0.5337, 0.5105, 0.4487], ["Ge", 0.7324, 0.7341, 0.4541], ["Si", 0.1161, 0.3704, 0.4075], ["Ge", 0.3786, 0.1219, 0.4042], ["Si", 0.1143, 0.888, 0.3988], ["Ge", 0.3772, 0.6193, 0.4083], ["Si", 0.628, 0.3848, 0.3982], ["Ge", 0.8814, 0.1221, 0.405], ["Si", 0.6107, 0.8771, 0.411], ["Ge", 0.887, 0.6213, 0.4109], ["Si", 0.002, 0.248, 0.3597], ["Ge", 0.2502, 0.0042, 0.3573], ["Si", 0.9999, 0.7475, 0.3605], ["Ge", 0.2441, 0.4983, 0.3624], ["Si", 0.5033, 0.2495, 0.3597], ["Ge", 0.7421, 0.9983, 0.3631], ["Si", 0.5003, 0.7483, 0.3621], ["Ge", 0.7566, 0.5114, 0.3587], ["Si", 0.1223, 0.125, 0.3147], ["Ge", 0.3778, 0.375, 0.3147], ["Si", 0.1223, 0.625, 0.3147], ["Ge", 0.3778, 0.875, 0.3147], ["Si", 0.6223, 0.125, 0.3147], ["Ge", 0.8778, 0.375, 0.3147], ["Si", 0.6223, 0.625, 0.3147], ["Ge", 0.8778, 0.875, 0.3147], ["Si", 0.0027, 0.0, 0.2697], ["Ge", 0.2472, 0.25, 0.2697], ["Si", 0.0027, 0.5, 0.2697], ["Ge", 0.2472, 0.75, 0.2697], ["Si", 0.5027, 0.0, 0.2697], ["Ge", 0.7472, 0.25, 0.2697], ["Si", 0.5027, 0.5, 0.2697], ["Ge", 0.7472, 0.75, 0.2697], ["Si", 0.1223, 0.375, 0.2248], ["Ge", 0.3778, 0.125, 0.2248], ["Si", 0.1223, 0.875, 0.2248], ["Ge", 0.3778, 0.625, 0.2248], ["Si", 0.6223, 0.375, 0.2248], ["Ge", 0.8778, 0.125, 0.2248], ["Si", 0.6223, 0.875, 0.2248], ["Ge", 0.8778, 0.625, 0.2248], ["Si", 0.0027, 0.25, 0.1798], ["Ge", 0.2472, 0.0, 0.1798], ["Si", 0.0027, 0.75, 0.1798], ["Ge", 0.2472, 0.5, 0.1798], ["Si", 0.5027, 0.25, 0.1798], ["Ge", 0.7472, 0.0, 0.1798], ["Si", 0.5027, 0.75, 0.1798], ["Ge", 0.7472, 0.5, 0.1798], ["Si", 0.1223, 0.125, 0.1349], ["Ge", 0.3778, 0.375, 0.1349], ["Si", 0.1223, 0.625, 0.1349], ["Ge", 0.3778, 0.875, 0.1349], ["Si", 0.6223, 0.125, 0.1349], ["Ge", 0.8778, 0.375, 0.1349], ["Si", 0.6223, 0.625, 0.1349], ["Ge", 0.8778, 0.875, 0.1349], ["Si", 0.0023, 0.0015, 0.0883], ["Ge", 0.2474, 0.2479, 0.0864], ["Si", 0.999, 0.501, 0.0863], ["Ge", 0.248, 0.7521, 0.092], ["Si", 0.5027, 0.0005, 0.0913], ["Ge", 0.7523, 0.2416, 0.0905], ["Si", 0.5078, 0.4973, 0.0892], ["Ge", 0.7459, 0.7478, 0.0854], ["Si", 0.1134, 0.3682, 0.0405], ["Ge", 0.3925, 0.1244, 0.0433], ["Si", 0.1299, 0.8758, 0.0452], ["Ge", 0.3868, 0.6367, 0.0492], ["Si", 0.6253, 0.3619, 0.0452], ["Ge", 0.8922, 0.1381, 0.0419], ["Si", 0.6121, 0.8799, 0.0436], ["Ge", 0.8783, 0.6265, 0.0349], ["Si", 0.0141, 0.2825, 0.9758], ["Ge", 0.2835, 0.9782, 0.9996], ["Si", 0.0304, 0.7512, 0.9952], ["Ge", 0.2403, 0.5277, 0.0084], ["Si", 0.5228, 0.2326, 0.9947], ["Ge", 0.7321, 0.0212, 0.0015], ["Si", 0.4844, 0.7636, 0.9972], ["Ge", 0.7677, 0.4467, 0.9934], ["O", 0.785, 0.761, 0.5092], ["O", 0.1708, 0.7282, 0.8981], ["O", 0.4652, 0.132, 0.6997], ["O", 0.1155, 0.6315, 0.9829], ["Ti", 0.0826, 0.5358, 0.7885], ["O", 0.5525, 0.7703, 0.5493], ["O", 0.1112, 0.348, 0.9437], ["O", 0.7066, 0.9993, 0.783], ["O", 0.1242, 0.3471, 0.6062], ["O", 0.0459, 0.4916, 0.8546], ["O", 0.4198, 0.7516, 0.8613], ["Y", 0.4968, 0.4812, 0.9207], ["Y", 0.1613, 0.0712, 0.8151], ["O", 0.3748, 0.311, 0.8128], ["Ti", 0.5486, 0.8315, 0.6339], ["O", 0.2007, 0.2706, 0.697], ["Ti", 0.6456, 0.3938, 0.5944], ["Y", 0.8367, 0.9642, 0.6557], ["O", 0.6346, 0.571, 0.7115], ["Ti", 0.319, 0.4578, 0.8245], ["O", 0.2882, 0.4863, 0.6443], ["Ti", 0.1119, 0.908, 0.6274], ["O", 0.6613, 0.8432, 0.8623], ["O", 0.0508, 0.9561, 0.7676], ["Ti", 0.9573, 0.0064, 0.928], ["O", 0.4412, 0.2913, 0.9564], ["O", 0.6395, 0.6049, 0.8816], ["O", 0.2762, 0.475, 0.5446], ["O", 0.6166, 0.6221, 0.4673], ["O", 0.6946, 0.6249, 0.797], ["O", 0.7435, 0.3352, 0.7385], ["O", 0.9899, 0.201, 0.7946], ["O", 0.1223, 0.1144, 0.4647], ["O", 0.9893, 0.6821, 0.7985], ["O", 0.9363, 0.4295, 0.7864], ["O", 0.7068, 0.8226, 0.6133], ["O", 0.967, 0.9452, 0.4898], ["Y", 0.2925, 0.874, 0.8995], ["Y", 0.4743, 0.5205, 0.6671], ["O", 0.635, 0.1475, 0.974], ["O", 0.6207, 0.3835, 0.6528], ["Y", 0.466, 0.5814, 0.5449], ["O", 0.2593, 0.0398, 0.9473], ["O", 0.8835, 0.6892, 0.8885], ["Ti", 0.8889, 0.9878, 0.7667], ["O", 0.3794, 0.8515, 0.9746], ["O", 0.8385, 0.0682, 0.893], ["O", 0.5499, 0.8602, 0.6931], ["O", 0.6613, 0.2114, 0.4795], ["Y", 0.2664, 0.2249, 0.9151], ["Y", 0.1719, 0.1699, 0.6417], ["O", 0.9482, 0.8549, 0.6039], ["O", 0.0159, 0.0453, 0.6405], ["O", 0.5595, 0.6898, 0.961], ["O", 0.3082, 0.2506, 0.4977], ["Y", 0.4981, 0.2358, 0.5123], ["Y", 0.7272, 0.2456, 0.9059], ["Y", 0.5856, 0.4483, 0.7685], ["Ti", 0.3253, 0.7614, 0.8009], ["Ti", 0.7051, 0.7161, 0.5625], ["Ti", 0.558, 0.6863, 0.8371], ["Y", 0.0636, 0.7764, 0.7351], ["O", 0.6336, 0.1139, 0.8586], ["O", 0.7782, 0.9309, 0.9567], ["O", 0.1796, 0.9042, 0.5739], ["Ti", 0.938, 0.6932, 0.6336], ["O", 0.2337, 0.8785, 0.8297], ["O", 0.3179, 0.5197, 0.9583], ["O", 0.8597, 0.122, 0.7304], ["O", 0.8681, 0.6514, 0.5782], ["O", 0.2938, 0.0747, 0.7649], ["Ti", 0.7313, 0.9825, 0.844], ["O", 0.4951, 0.767, 0.7824], ["O", 0.8547, 0.8711, 0.7258], ["O", 0.0932, 0.6452, 0.5701], ["O", 0.8848, 0.9304, 0.8257], ["O", 0.5567, 0.3272, 0.8757], ["Ti", 0.1861, 0.6073, 0.5268], ["Y", 0.6545, 0.1397, 0.7313], ["Y", 0.9852, 0.8032, 0.5357], ["O", 0.2369, 0.9791, 0.6609], ["O", 0.4673, 0.9592, 0.608], ["O", 0.1798, 0.3995, 0.7902], ["Y", 0.1535, 0.5406, 0.9141], ["O", 0.9957, 0.8455, 0.9574], ["Y", 0.3614, 0.9548, 0.7152], ["O", 0.4944, 0.4389, 0.492], ["O", 0.368, 0.1218, 0.8654], ["O", 0.239, 0.6184, 0.809], ["O", 0.6906, 0.0837, 0.6602], ["Y", 0.5204, 0.1423, 0.6306], ["O", 0.8659, 0.3735, 0.4701], ["O", 0.8576, 0.3421, 0.8644], ["O", 0.8273, 0.6825, 0.6746], ["O", 0.2656, 0.7997, 0.7467], ["O", 0.8769, 0.3369, 0.9696], ["O", 0.4775, 0.0287, 0.5036], ["Y", 0.8359, 0.5502, 0.8432], ["O", 0.4305, 0.4325, 0.7286], ["Y", 0.7253, 0.7546, 0.9226], ["O", 0.3193, 0.7048, 0.5325], ["Y", 0.7968, 0.4674, 0.6768], ["O", 0.009, 0.1405, 0.9584], ["Ti", 0.9026, 0.2877, 0.7486], ["O", 0.8089, 0.3974, 0.6047], ["O", 0.3056, 0.4355, 0.8823], ["Y", 0.0259, 0.7954, 0.8559], ["O", 0.0714, 0.9747, 0.8874], ["O", 0.4721, 0.6926, 0.6297], ["O", 0.0972, 0.579, 0.732], ["O", 0.0408, 0.4981, 0.5034], ["O", 0.1247, 0.2291, 0.8633], ["Ti", 0.2937, 0.3895, 0.5965], ["Y", 0.3743, 0.8881, 0.5469], ["O", 0.0742, 0.7725, 0.6636], ["Y", 0.6703, 0.7476, 0.7383], ["O", 0.4718, 0.5384, 0.8215], ["Ti", 0.4975, 0.2077, 0.8408], ["O", 0.6772, 0.4289, 0.9459], ["O", 0.6558, 0.5565, 0.5663], ["O", 0.9542, 0.3511, 0.6995], ["O", 0.3414, 0.2301, 0.6071], ["O", 0.556, 0.2326, 0.7825], ["O", 0.6, 0.2471, 0.5742], ["O", 0.4668, 0.4422, 0.5944], ["Y", 0.3492, 0.2548, 0.743], ["O", 0.3466, 0.878, 0.4687], ["Ti", 0.0086, 0.3222, 0.8388], ["O", 0.1307, 0.7214, 0.4833], ["Y", 0.9733, 0.4646, 0.5753], ["Y", 0.1267, 0.4471, 0.6811], ["O", 0.9834, 0.5336, 0.6418]]}, "structure_after_r2scan": {"lattice_angstrom": [[11.106, 0.0, 0.0], [0.0, 11.106, 0.0], [0.0, 0.0, 30.884]], "sites_fractional": [["Si", 0.0237, 0.016, 0.4501], ["Ge", 0.234, 0.2243, 0.4503], ["Si", 0.9798, 0.4621, 0.4563], ["Ge", 0.2434, 0.7679, 0.4426], ["Si", 0.4583, 0.9749, 0.4538], ["Ge", 0.7623, 0.2718, 0.4432], ["Si", 0.5338, 0.5095, 0.4497], ["Ge", 0.7328, 0.7312, 0.4534], ["Si", 0.1172, 0.3674, 0.4079], ["Ge", 0.3787, 0.1223, 0.4042], ["Si", 0.1168, 0.8854, 0.3993], ["Ge", 0.3772, 0.6167, 0.4092], ["Si", 0.6282, 0.3831, 0.3992], ["Ge", 0.8814, 0.1225, 0.4064], ["Si", 0.6131, 0.8752, 0.4113], ["Ge", 0.887, 0.6218, 0.4108], ["Si", 0.0011, 0.2467, 0.3598], ["Ge", 0.2501, 0.0032, 0.3571], ["Si", 0.0002, 0.7478, 0.36], ["Ge", 0.2439, 0.4966, 0.3622], ["Si", 0.5034, 0.2499, 0.3594], ["Ge", 0.7436, 0.9984, 0.363], ["Si", 0.5, 0.7472, 0.3623], ["Ge", 0.7556, 0.5098, 0.3587], ["Si", 0.1223, 0.125, 0.3147], ["Ge", 0.3778, 0.375, 0.3147], ["Si", 0.1223, 0.625, 0.3147], ["Ge", 0.3778, 0.875, 0.3147], ["Si", 0.6223, 0.125, 0.3147], ["Ge", 0.8778, 0.375, 0.3147], ["Si", 0.6223, 0.625, 0.3147], ["Ge", 0.8778, 0.875, 0.3147], ["Si", 0.0027, 0.0, 0.2697], ["Ge", 0.2472, 0.25, 0.2697], ["Si", 0.0027, 0.5, 0.2697], ["Ge", 0.2472, 0.75, 0.2697], ["Si", 0.5027, 0.0, 0.2697], ["Ge", 0.7472, 0.25, 0.2697], ["Si", 0.5027, 0.5, 0.2697], ["Ge", 0.7472, 0.75, 0.2697], ["Si", 0.1223, 0.375, 0.2248], ["Ge", 0.3778, 0.125, 0.2248], ["Si", 0.1223, 0.875, 0.2248], ["Ge", 0.3778, 0.625, 0.2248], ["Si", 0.6223, 0.375, 0.2248], ["Ge", 0.8778, 0.125, 0.2248], ["Si", 0.6223, 0.875, 0.2248], ["Ge", 0.8778, 0.625, 0.2248], ["Si", 0.0027, 0.25, 0.1798], ["Ge", 0.2472, 0.0, 0.1798], ["Si", 0.0027, 0.75, 0.1798], ["Ge", 0.2472, 0.5, 0.1798], ["Si", 0.5027, 0.25, 0.1798], ["Ge", 0.7472, 0.0, 0.1798], ["Si", 0.5027, 0.75, 0.1798], ["Ge", 0.7472, 0.5, 0.1798], ["Si", 0.1223, 0.125, 0.1349], ["Ge", 0.3778, 0.375, 0.1349], ["Si", 0.1223, 0.625, 0.1349], ["Ge", 0.3778, 0.875, 0.1349], ["Si", 0.6223, 0.125, 0.1349], ["Ge", 0.8778, 0.375, 0.1349], ["Si", 0.6223, 0.625, 0.1349], ["Ge", 0.8778, 0.875, 0.1349], ["Si", 0.9997, 0.0033, 0.0885], ["Ge", 0.2468, 0.2494, 0.0873], ["Si", 0.9984, 0.502, 0.0864], ["Ge", 0.247, 0.754, 0.0924], ["Si", 0.502, 0.0013, 0.0915], ["Ge", 0.7512, 0.2422, 0.0905], ["Si", 0.507, 0.4983, 0.0898], ["Ge", 0.746, 0.7482, 0.0858], ["Si", 0.1161, 0.3717, 0.041], ["Ge", 0.3912, 0.1269, 0.0436], ["Si", 0.1284, 0.8784, 0.0456], ["Ge", 0.3884, 0.6393, 0.0502], ["Si", 0.6243, 0.3643, 0.0457], ["Ge", 0.8941, 0.1423, 0.0413], ["Si", 0.6141, 0.8818, 0.044], ["Ge", 0.878, 0.6287, 0.0347], ["Si", 0.0137, 0.2841, 0.9784], ["Ge", 0.2823, 0.9797, 0.0005], ["Si", 0.031, 0.7527, 0.996], ["Ge", 0.2426, 0.531, 0.0097], ["Si", 0.525, 0.2341, 0.9955], ["Ge", 0.7349, 0.0239, 0.0028], ["Si", 0.4836, 0.7669, 0.999], ["Ge", 0.7676, 0.4483, 0.9946], ["O", 0.7884, 0.7551, 0.5088], ["O", 0.1702, 0.7286, 0.899], ["O", 0.4714, 0.1265, 0.7], ["O", 0.1184, 0.6344, 0.9837], ["Ti", 0.0745, 0.5457, 0.79], ["O", 0.5576, 0.7652, 0.5502], ["O", 0.1117, 0.3502, 0.9458], ["O", 0.7055, 0.003, 0.7828], ["O", 0.1277, 0.3407, 0.6081], ["O", 0.0353, 0.5058, 0.8581], ["O", 0.4179, 0.7577, 0.8608], ["Y", 0.4977, 0.4851, 0.9225], ["Y", 0.1597, 0.0731, 0.8147], ["O", 0.3754, 0.3194, 0.8105], ["Ti", 0.5499, 0.8204, 0.6311], ["O", 0.2053, 0.271, 0.6992], ["Ti", 0.6534, 0.384, 0.5945], ["Y", 0.8379, 0.9553, 0.6532], ["O", 0.6382, 0.5702, 0.7107], ["Ti", 0.3159, 0.4623, 0.8257], ["O", 0.294, 0.4802, 0.6443], ["Ti", 0.1171, 0.9036, 0.6272], ["O", 0.6596, 0.8526, 0.8629], ["O", 0.049, 0.9624, 0.7667], ["Ti", 0.9557, 0.0092, 0.9289], ["O", 0.4458, 0.2927, 0.9565], ["O", 0.6343, 0.6109, 0.8818], ["O", 0.277, 0.472, 0.547], ["O", 0.6208, 0.6184, 0.4677], ["O", 0.6925, 0.6274, 0.7975], ["O", 0.7455, 0.3403, 0.7386], ["O", 0.9992, 0.2164, 0.7952], ["O", 0.1252, 0.1113, 0.466], ["O", 0.9949, 0.6953, 0.7979], ["O", 0.9311, 0.4429, 0.787], ["O", 0.7107, 0.8156, 0.613], ["O", 0.9686, 0.9442, 0.4902], ["Y", 0.2882, 0.8757, 0.9006], ["Y", 0.4817, 0.5128, 0.6657], ["O", 0.6374, 0.1499, 0.975], ["O", 0.6305, 0.3783, 0.653], ["Y", 0.4673, 0.577, 0.5487], ["O", 0.2612, 0.0416, 0.9477], ["O", 0.8741, 0.6955, 0.8894], ["Ti", 0.8856, 0.9868, 0.7663], ["O", 0.3774, 0.853, 0.9762], ["O", 0.8381, 0.0713, 0.8931], ["O", 0.5496, 0.8492, 0.6902], ["O", 0.6661, 0.2141, 0.4819], ["Y", 0.2674, 0.2284, 0.9173], ["Y", 0.1719, 0.1656, 0.6446], ["O", 0.9553, 0.8497, 0.6028], ["O", 0.0186, 0.0383, 0.6415], ["O", 0.5557, 0.6936, 0.9616], ["O", 0.3106, 0.2496, 0.4983], ["Y", 0.5005, 0.2344, 0.5128], ["Y", 0.7306, 0.2508, 0.9063], ["Y", 0.586, 0.4502, 0.7684], ["Ti", 0.3249, 0.7653, 0.8024], ["Ti", 0.7108, 0.7081, 0.5619], ["Ti", 0.5554, 0.6882, 0.836], ["Y", 0.0679, 0.7812, 0.735], ["O", 0.6347, 0.1224, 0.8584], ["O", 0.7812, 0.936, 0.957], ["O", 0.1885, 0.9008, 0.5747], ["Ti", 0.9462, 0.6884, 0.6327], ["O", 0.232, 0.8828, 0.8306], ["O", 0.3197, 0.5214, 0.9593], ["O", 0.863, 0.1296, 0.7349], ["O", 0.8731, 0.6456, 0.578], ["O", 0.298, 0.0729, 0.7657], ["Ti", 0.7316, 0.9888, 0.8441], ["O", 0.4943, 0.773, 0.7817], ["O", 0.852, 0.8732, 0.7242], ["O", 0.0985, 0.643, 0.5698], ["O", 0.8845, 0.9341, 0.8256], ["O", 0.5618, 0.3383, 0.8746], ["Ti", 0.1898, 0.604, 0.5262], ["Y", 0.6605, 0.1445, 0.7311], ["Y", 0.9883, 0.7989, 0.5339], ["O", 0.2397, 0.9754, 0.6626], ["O", 0.4706, 0.951, 0.6069], ["O", 0.1652, 0.4039, 0.8002], ["Y", 0.1543, 0.5418, 0.9162], ["O", 0.9972, 0.8449, 0.9572], ["Y", 0.3674, 0.95, 0.716], ["O", 0.4964, 0.4392, 0.4937], ["O", 0.372, 0.1361, 0.866], ["O", 0.239, 0.6218, 0.8094], ["O", 0.6955, 0.0786, 0.6611], ["Y", 0.5238, 0.1321, 0.6304], ["O", 0.8674, 0.3757, 0.4708], ["O", 0.8589, 0.3454, 0.8645], ["O", 0.8358, 0.6786, 0.6739], ["O", 0.2643, 0.8034, 0.7478], ["O", 0.8777, 0.3421, 0.9701], ["O", 0.4805, 0.0276, 0.5027], ["Y", 0.8275, 0.5476, 0.8474], ["O", 0.4344, 0.4297, 0.7269], ["Y", 0.7184, 0.7634, 0.9234], ["O", 0.3246, 0.7003, 0.5314], ["Y", 0.8032, 0.4667, 0.6765], ["O", 0.0103, 0.1437, 0.9579], ["Ti", 0.9049, 0.2959, 0.7509], ["O", 0.8171, 0.3901, 0.6038], ["O", 0.307, 0.4382, 0.8832], ["Y", 0.0215, 0.7957, 0.8589], ["O", 0.0701, 0.9752, 0.8881], ["O", 0.4731, 0.6803, 0.6257], ["O", 0.1009, 0.58, 0.7332], ["O", 0.0447, 0.4989, 0.5023], ["O", 0.1257, 0.2306, 0.8652], ["Ti", 0.2972, 0.3806, 0.5974], ["Y", 0.3783, 0.8846, 0.5452], ["O", 0.0802, 0.7681, 0.6632], ["Y", 0.6706, 0.7472, 0.7377], ["O", 0.4695, 0.5456, 0.8198], ["Ti", 0.5001, 0.2172, 0.8408], ["O", 0.6801, 0.435, 0.9459], ["O", 0.6596, 0.5493, 0.5681], ["O", 0.9594, 0.354, 0.7012], ["O", 0.3428, 0.2208, 0.6098], ["O", 0.5576, 0.2368, 0.7817], ["O", 0.6059, 0.2366, 0.5753], ["O", 0.4717, 0.427, 0.5945], ["Y", 0.3594, 0.2493, 0.7424], ["O", 0.3498, 0.8767, 0.468], ["Ti", 0.0186, 0.3312, 0.8402], ["O", 0.1353, 0.7236, 0.4842], ["Y", 0.9811, 0.4579, 0.5747], ["Y", 0.1331, 0.4474, 0.6821], ["O", 0.9906, 0.529, 0.6412]]}, "definitions": "The barrier for holes is the channel's valence edge less the insulator's, and that for electrons is the insulator's conduction edge less the channel's. By our own rule, the glass's valence edge passes over one filled level for every 20 anions, which in oxides usually puts it 0.2 to 0.7 eV under the highest, and with nitrogen can put it further. Its conduction edge passes over up to as many empty levels that are spread over fewer than ten atoms.", "run_times": ["r²SCAN and HSE06 on the channel's crystal in our DFT code (8 atoms): 40 s on 16 vCPUs (AMD EPYC).", "melt, quench and vibrations of the glass with PET-MAD, 6 runs (100 atoms): 2,021 to 2,573 s each on 4 vCPUs (AMD EPYC).", "r²SCAN relaxation of the glass in our DFT code, 6 runs (100 atoms): 117 to 569 s each on 16 vCPUs (AMD EPYC, Intel Xeon).", "levels of the glass in our DFT code, once with HSE06 and twice with dielectric-dependent PBE0, 6 runs (100 atoms): 233 to 410 s each on 16 vCPUs (AMD EPYC, Intel Xeon).", "melt and quench of the insulator on the channel with PET-MAD, 10 runs (220 atoms): 956 to 1,367 s each on 16 vCPUs (AMD EPYC).", "r²SCAN relaxation of the stack in our DFT code, 10 runs (220 atoms): 163 to 294 s each on 16 vCPUs (AMD EPYC, Intel Xeon)."]}